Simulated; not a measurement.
{"material": "Pnma NiGe(101) on P6₃/mmc V₂AlC(0001)", "family": "joints between two conductors", "design": {"substrate": "V2AlC", "film": "NiGe", "fit": 1}, "method": "One abrupt interface between two stoichiometric slabs in vacuum, at 0 K, with the film strained to the substrate. Indices are on the axes of each space group's standard setting. Each crystal was relaxed beforehand in r²SCAN+rVV10 in VASP. The learned potential PET-MAD ranked its faces and endings, and with D3 chose the arrangement, and but for magnetic metals and some other magnets set the film's thinning and inner displacements and each slab's far face, which DFT holds as they are. r²SCAN+rVV10 in our DFT code (PAW, 480 eV, dipole correction) relaxed up to 6 Å on each side of the interface, and the same atoms of each slab alone, for up to three pairs of endings. The values are those of the pair with the highest work of separation less the cost of its two cuts, which is the potential's less what the bare slabs gain in DFT.", "check_against_measurements": {"summary": "The works were compared with published values for 30 pairs. The 6 pairs of solid elements, whose values rest on estimated surface energies, were 0.27 J/m² off (root mean square), but the 24 of a metal on a carbide, nitride or boride, mostly measured as liquid drops and then raised by 28% (the median by which the solid metals' calculated surface energies exceed their liquids' measured surface tensions), were 1.3 J/m² too high on average, and their differences hardly beat predicting none (1.15 against 1.26 J/m²). The work functions of 41 faces, nearly all of elements, were 0.31 eV off, and 0.11 eV too low on average. Works between other compounds, and the distance, are unchecked. About a fifth of the library was added after this comparison: most of its magnets, ordered alloys and semimetals, every crystal of over 24 atoms, and those with Pr, Nd or a noble gas.", "properties": {"work of separation": {"bar": "missed, with an error in a change of 1.18 J/m², against a bar of 0.45 and 1.44 for predicting no change", "least_change_taken_as_resolved": "1.45 J/m²"}, "contact potential": {"bar": "missed, with an error in a change of 0.41 eV, against a bar of 0.30 and 0.82 for predicting no change", "least_change_taken_as_resolved": "0.45 eV"}}}, "warnings": ["Nothing tests how far the two crystals would react in time, or whether this interface could be grown. Other faces, endings or oxygen contents can give very different values."], "caution": "Some of these results are doubtful; see the notes after them.", "substrate": {"formula": "V2AlC", "space_group": "P6_3/mmc", "lattice_lengths_A": [2.88, 2.88, 13.097], "face": "(0001)", "cells_in_the_ending": 1, "outer_planes_before_relaxing": "V, C at 1.1 Å, V at 2.3 Å", "on_the_relaxed_bare_face": "each element's outermost atom lies at a depth of 0.0 Å for V, 1.0 Å for C and 4.4 Å for Al", "bare_work_function_eV": 4.91}, "film": {"formula": "NiGe", "space_group": "Pnma", "lattice_lengths_A": [5.315, 3.426, 5.777], "face": "(101)", "cells_in_the_ending": 1, "outer_planes_before_relaxing": "Ge, Ni₂Ge at 0.8 Å, Ni₂Ge at 2.3 Å", "on_the_relaxed_bare_face": "each element's outermost atom lies at a depth of 0.0 Å for Ge and 0.8 Å for Ni", "note": "The lattice lengths are the unstrained crystal's, and the bare levels the strained film's.", "bare_work_function_eV": 4.98}, "fit": "3 cells of NiGe(101) on 11 of V₂AlC(0001), with [10-1] along [5-4-10], in 79.0 Å² and 160 atoms; the film is strained by +2.3% and −4.3% in the plane and +0.3% along its normal", "values": {"work_of_separation_J_per_m2": 4.48, "shortest_distance_across_A": 2.42, "contact_potential_eV": 0.08}, "standard_errors": {"work_of_separation_J_per_m2": 0.04, "contact_potential_eV": 0.14, "shortest_distance_across_A": 0.06}, "definitions": {"work_of_separation_J_per_m2": "The energy to part the interface into two relaxed slabs, with the film still strained.", "shortest_distance_across_A": "The shortest distance between an atom of the substrate and one of the film.", "contact_potential_eV": "The film's work function less the substrate's, on the bare faces that join.", "standard_errors": "Rough allowances for tied endings, a field in a slab, charge in r²SCAN's bands or a semimetal's gap on the k-mesh. They aren't statistical, and leave out the method's own error."}, "search": ["the learned potential PET-MAD, with D3's dispersion, relaxed 64 placings of 4 pairs of endings, and has a work of separation of 4.93 J/m² for this one", "V₂AlC ends, before relaxing and in one cell of its face, in V, C at 1.1 Å, V at 2.3 Å", "NiGe ends, before relaxing and in one cell of its face, in Ge, Ni₂Ge at 0.8 Å, Ni₂Ge at 2.3 Å"], "other_endings": ["in the same DFT with NiGe ending in Ni₂Ge, Ge at 0.8 Å, Ge at 1.6 Å, Ni₂Ge at 2.4 Å, which ranks 0.09 J/m² behind: contact potential −0.20 eV and work of separation 4.55 J/m², with a bare work function of 4.70 eV for NiGe and Ni–V nearest across (its joined cell's furthest atom, of Ni, moved 0.57 Å)", "another pair of endings ties with the first, in this ranking or in the potential's alone, so its values could have come first"], "bonding": "shortest distance across 2.42 Å (Ge–V, the film's atom first); contacts within 1.17 times their covalent radii and 0.7 Å of both atoms' shortest: Ge–V 22.8 per nm² at 2.42–3.08 Å, Ni–V 22.8 per nm² at 2.44–3.24 Å", "structure": {"cell_A": [[-1.44, 7.482, 0.0], [-10.079, -2.494, 0.0], [0.0, 0.0, 38.4]], "symbols": "Al V C V Al V C V Al V C V Al V C V Al V C V Al V C V Al V C V Al V C V Al V C V Al V C V Al V C V Al V C V Al V C V Al V C V Al V C V Al V C V Al V C V Al V C V Al V C V Al V C V Al V C V Al V C V Ge Ge Ni Ni Ni Ni Ge Ge Ge Ge Ni Ni Ni Ni Ge Ge Ge Ge Ni Ni Ni Ni Ge Ge Ge Ge Ni Ni Ni Ni Ge Ge Ge Ge Ni Ni Ni Ni Ge Ge Ge Ge Ni Ni Ni Ni Ge Ge Ge Ge Ni Ni Ni Ni Ge Ge Ge Ge Ni Ni Ni Ni Ge Ge Ge Ge Ni Ni Ni Ni Ge Ge", "substrate_atoms": 88, "positions_from_the_learned_potential_A": [[-8.64, 1.67, 7.43], [-7.2, 0.83, 9.64], [-8.64, 0.0, 10.76], [-8.64, 1.67, 11.89], [-7.2, 0.83, 14.04], [-8.64, 1.68, 16.2], [-8.64, 0.01, 17.31], [-7.19, 0.85, 18.38], [-10.08, 4.16, 7.43], [-8.64, 3.33, 9.64], [-10.08, 2.5, 10.76], [-10.08, 4.16, 11.89], [-8.64, 3.33, 14.04], [-10.09, 4.16, 16.22], [-10.09, 2.53, 17.31], [-8.66, 3.31, 18.49], [-5.76, 1.67, 7.43], [-4.32, 0.83, 9.64], [-5.76, 0.0, 10.76], [-5.76, 1.67, 11.89], [-4.32, 0.83, 14.04], [-5.75, 1.67, 16.18], [-5.78, -0.02, 17.25], [-4.38, 0.77, 18.42], [-7.2, 4.16, 7.43], [-5.76, 3.33, 9.64], [-7.2, 2.5, 10.76], [-7.2, 4.16, 11.89], [-5.76, 3.33, 14.04], [-7.21, 4.14, 16.19], [-7.19, 2.52, 17.33], [-5.74, 3.35, 18.44], [-7.2, -0.83, 7.43], [-7.2, 5.82, 9.64], [-8.64, 4.99, 10.76], [-7.2, -0.83, 11.89], [-7.2, 5.82, 14.04], [-7.21, -0.84, 16.18], [-8.65, 4.97, 17.32], [-7.2, 5.78, 18.37], [-2.88, 1.67, 7.43], [-1.44, 0.83, 9.64], [-2.88, 0.0, 10.76], [-2.88, 1.67, 11.89], [-1.44, 0.83, 14.04], [-2.87, 1.64, 16.2], [-2.87, 0.01, 17.34], [-1.43, 0.86, 18.52], [-4.32, 4.16, 7.43], [-2.88, 3.33, 9.64], [-4.32, 2.5, 10.76], [-4.32, 4.16, 11.89], [-2.88, 3.33, 14.04], [-4.31, 4.14, 16.18], [-4.32, 2.47, 17.33], [-2.89, 3.29, 18.41], [-4.32, -0.83, 7.43], [-4.32, 5.82, 9.64], [-5.76, 4.99, 10.76], [-4.32, -0.83, 11.89], [-4.32, 5.82, 14.04], [-4.31, -0.84, 16.18], [-5.75, 4.97, 17.28], [-4.28, 5.8, 18.37], [-10.08, -0.83, 7.43], [-8.64, -1.66, 9.64], [-10.08, -2.49, 10.76], [-10.08, -0.83, 11.89], [-8.64, -1.66, 14.04], [-10.09, -0.83, 16.22], [-0.0, 0.01, 17.36], [-8.63, -1.65, 18.4], [-1.44, 4.16, 7.43], [-10.08, 0.83, 9.64], [-1.44, 2.5, 10.76], [-1.44, 4.16, 11.89], [-10.08, 0.83, 14.04], [-1.44, 4.16, 16.21], [-1.43, 2.49, 17.34], [-10.07, 0.9, 18.44], [-2.88, 6.65, 7.43], [-1.44, 5.82, 9.64], [-2.88, 4.99, 10.76], [-2.88, 6.65, 11.89], [-1.44, 5.82, 14.04], [-2.86, 6.66, 16.21], [-2.86, 4.97, 17.31], [-1.46, 5.85, 18.5], [-1.69, 2.23, 30.97], [-2.41, 6.63, 30.36], [-2.99, 0.31, 30.18], [-2.02, 4.37, 30.02], [-3.99, 5.57, 28.74], [-1.55, 2.15, 28.61], [-3.57, 3.3, 28.61], [-2.92, 0.3, 27.87], [-2.35, 6.14, 27.11], [-1.7, 3.15, 26.38], [-3.72, 4.29, 26.3], [-1.29, 0.9, 26.24], [-3.28, 2.21, 24.75], [-2.29, 6.23, 24.77], [-2.87, -0.09, 24.73], [-3.67, 4.43, 23.91], [-1.67, 2.87, 23.08], [-0.94, -0.19, 22.58], [-2.95, 0.91, 22.6], [-1.99, 5.08, 22.27], [-3.38, 6.78, 20.53], [-1.62, 3.15, 20.67], [-3.75, 4.4, 20.57], [-3.15, 1.4, 20.4], [-5.04, 1.4, 30.97], [-5.77, 5.8, 30.36], [-6.35, -0.52, 30.18], [-5.38, 3.54, 30.02], [-7.34, 4.74, 28.74], [-4.91, 1.32, 28.61], [-6.93, 2.47, 28.61], [-6.28, -0.53, 27.87], [-5.71, 5.31, 27.11], [-5.06, 2.32, 26.38], [-7.08, 3.46, 26.3], [-4.65, 0.07, 26.24], [-6.62, 1.38, 24.77], [-5.65, 5.4, 24.76], [-6.23, -0.9, 24.67], [-7.02, 3.59, 23.94], [-5.02, 1.97, 23.01], [-4.32, -1.0, 22.55], [-6.43, 0.11, 22.54], [-5.41, 4.17, 22.29], [-5.73, 5.76, 20.35], [-5.53, 1.98, 20.61], [-7.15, 3.83, 20.59], [-6.26, -0.31, 20.36], [-8.4, 0.57, 30.97], [-9.13, 4.97, 30.36], [-9.71, -1.35, 30.18], [-8.74, 2.71, 30.02], [-10.7, 3.91, 28.74], [-8.27, 0.49, 28.61], [-10.29, 1.64, 28.61], [-9.64, -1.36, 27.87], [-9.07, 4.48, 27.11], [-8.42, 1.49, 26.38], [-10.44, 2.63, 26.3], [-8.01, -0.76, 26.24], [-9.99, 0.54, 24.77], [-8.99, 4.58, 24.76], [-9.57, -1.75, 24.72], [-10.37, 2.77, 23.96], [-8.4, 1.19, 23.07], [-7.73, -1.85, 22.45], [-9.75, -0.73, 22.6], [-8.79, 3.41, 22.29], [-10.85, 4.72, 20.8], [-8.12, 1.48, 20.65], [-10.25, 2.5, 20.6], [-9.67, -0.52, 20.37]], "relaxed_positions_A": [[-8.64, 1.67, 7.43], [-7.2, 0.83, 9.64], [-8.64, 0.0, 10.76], [-8.64, 1.67, 11.89], [-7.2, 0.83, 14.04], [-8.64, 1.67, 16.2], [-8.65, -0.0, 17.31], [-7.2, 0.83, 18.38], [-10.08, 4.16, 7.43], [-8.64, 3.33, 9.64], [-10.08, 2.5, 10.76], [-10.08, 4.16, 11.89], [-8.64, 3.33, 14.04], [-10.09, 4.16, 16.22], [-10.1, 2.52, 17.31], [-8.65, 3.3, 18.47], [-5.76, 1.67, 7.43], [-4.32, 0.83, 9.64], [-5.76, 0.0, 10.76], [-5.76, 1.67, 11.89], [-4.32, 0.83, 14.04], [-5.76, 1.66, 16.19], [-5.78, -0.03, 17.25], [-4.37, 0.77, 18.41], [-7.2, 4.16, 7.43], [-5.76, 3.33, 9.64], [-7.2, 2.5, 10.76], [-7.2, 4.16, 11.89], [-5.76, 3.33, 14.04], [-7.21, 4.14, 16.19], [-7.19, 2.51, 17.34], [-5.73, 3.36, 18.44], [-7.2, -0.83, 7.43], [-7.2, 5.82, 9.64], [-8.64, 4.99, 10.76], [-7.2, -0.83, 11.89], [-7.2, 5.82, 14.04], [-7.21, -0.85, 16.17], [-8.65, 4.96, 17.32], [-7.19, 5.79, 18.38], [-2.88, 1.67, 7.43], [-1.44, 0.83, 9.64], [-2.88, 0.0, 10.76], [-2.88, 1.67, 11.89], [-1.44, 0.83, 14.04], [-2.87, 1.64, 16.21], [-2.86, 0.01, 17.34], [-1.43, 0.86, 18.51], [-4.32, 4.16, 7.43], [-2.88, 3.33, 9.64], [-4.32, 2.5, 10.76], [-4.32, 4.16, 11.89], [-2.88, 3.33, 14.04], [-4.31, 4.14, 16.18], [-4.32, 2.47, 17.33], [-2.88, 3.3, 18.41], [-4.32, -0.83, 7.43], [-4.32, 5.82, 9.64], [-5.76, 4.99, 10.76], [-4.32, -0.83, 11.89], [-4.32, 5.82, 14.04], [-4.31, -0.84, 16.18], [-5.75, 4.97, 17.27], [-4.29, 5.8, 18.38], [-10.08, -0.83, 7.43], [-8.64, -1.66, 9.64], [-10.08, -2.49, 10.76], [-10.08, -0.83, 11.89], [-8.64, -1.66, 14.04], [-10.09, -0.83, 16.21], [-0.0, 0.01, 17.36], [-8.63, -1.66, 18.41], [-1.44, 4.16, 7.43], [-10.08, 0.83, 9.64], [-1.44, 2.5, 10.76], [-1.44, 4.16, 11.89], [-10.08, 0.83, 14.04], [-1.44, 4.16, 16.21], [-1.43, 2.49, 17.33], [-10.07, 0.9, 18.43], [-2.88, 6.65, 7.43], [-1.44, 5.82, 9.64], [-2.88, 4.99, 10.76], [-2.88, 6.65, 11.89], [-1.44, 5.82, 14.04], [-2.86, 6.66, 16.22], [-2.86, 4.97, 17.31], [-1.46, 5.85, 18.51], [-1.69, 2.28, 30.97], [-2.41, 6.68, 30.37], [-3.0, 0.36, 30.18], [-2.02, 4.42, 30.02], [-3.99, 5.62, 28.75], [-1.55, 2.2, 28.61], [-3.57, 3.35, 28.61], [-2.92, 0.35, 27.87], [-2.35, 6.19, 27.11], [-1.7, 3.2, 26.38], [-3.72, 4.34, 26.31], [-1.3, 0.95, 26.24], [-3.28, 2.22, 24.76], [-2.3, 6.23, 24.79], [-2.87, -0.08, 24.73], [-3.68, 4.44, 23.92], [-1.67, 2.89, 23.08], [-0.96, -0.19, 22.6], [-2.96, 0.94, 22.59], [-2.01, 5.09, 22.24], [-3.41, 6.79, 20.53], [-1.57, 3.14, 20.65], [-3.74, 4.38, 20.56], [-3.16, 1.44, 20.39], [-5.05, 1.44, 30.97], [-5.77, 5.85, 30.37], [-6.36, -0.47, 30.18], [-5.38, 3.59, 30.02], [-7.35, 4.79, 28.75], [-4.91, 1.37, 28.61], [-6.93, 2.52, 28.61], [-6.28, -0.48, 27.87], [-5.71, 5.35, 27.11], [-5.06, 2.37, 26.38], [-7.08, 3.51, 26.31], [-4.66, 0.12, 26.24], [-6.64, 1.38, 24.78], [-5.67, 5.42, 24.77], [-6.24, -0.89, 24.67], [-7.04, 3.59, 23.94], [-5.02, 2.0, 23.04], [-4.32, -0.98, 22.55], [-6.44, 0.15, 22.54], [-5.43, 4.19, 22.27], [-5.73, 5.79, 20.34], [-5.5, 2.07, 20.61], [-7.18, 3.89, 20.58], [-6.19, -0.21, 20.35], [-8.41, 0.61, 30.97], [-9.13, 5.02, 30.37], [-9.72, -1.3, 30.18], [-8.74, 2.76, 30.02], [-10.71, 3.96, 28.75], [-8.27, 0.53, 28.61], [-10.29, 1.68, 28.61], [-9.64, -1.32, 27.87], [-9.07, 4.52, 27.11], [-8.42, 1.54, 26.38], [-10.44, 2.68, 26.31], [-8.02, -0.71, 26.24], [-10.0, 0.54, 24.79], [-9.0, 4.6, 24.78], [-9.57, -1.75, 24.72], [-10.39, 2.78, 23.96], [-8.42, 1.2, 23.09], [-7.74, -1.84, 22.43], [-9.77, -0.73, 22.6], [-8.79, 3.42, 22.3], [-10.93, 4.7, 20.78], [-8.06, 1.55, 20.63], [-10.23, 2.51, 20.6], [-9.59, -0.49, 20.36]], "largest_force_eV_per_A": 0.02}, "notes_on_the_results": {"warnings": ["The joined cell has rearranged, moving an atom of Ni in NiGe by 1.8 Å, and another search could end elsewhere."]}, "run_times": ["structure search with the learned potential PET-MAD and D3 (160 atoms): 283 s on 16 vCPUs (AMD EPYC).", "r²SCAN+rVV10 relaxation of a slab in our DFT code, 5 runs (72 to 160 atoms): 73 to 947 s each on 16 vCPUs (Intel Xeon).", "r²SCAN+rVV10 single point of a slab in our DFT code, 5 runs (72 to 160 atoms): 26 to 743 s each on 16 vCPUs (AMD EPYC, Intel Xeon)."]}